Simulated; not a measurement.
{"formula": "ScPtSi2", "space_group": "Cmcm", "property": "optical response and colour of a metal", "method": {"name": "r²SCAN", "program": "dft", "known_error": "In our tests on 21 metals, its reflectance near 633 nm missed the measured one by 4 percentage points in the median, but by 19 to 28 in copper, TiN and AuAl₂, and in an earlier test by 38 in VN."}, "notes": ["The spectrum is that of independent particles, without local fields or spin–orbit coupling. The free electrons' damping isn't calculated, but taken as 0.1 eV. The transitions between bands are smeared by 0.1 eV, and their lifetimes, which would smooth peaks and dips, are left out.", "A reflectance is a flat surface's at normal incidence, and the colour is that of its mirror reflection in daylight. They and ε are means over polarisations. The film is free-standing and has that mean ε, and the sunlight is AM1.5G. The sphere is far smaller than the wavelength, and a value for a range is a mean over photon energy. The dip is the lowest clear local minimum from 390 to 750 nm, and its place is only rough.", "The lowest plasmon is taken as the first energy at which ε₁ rises through zero with an ε₂ under 2, or under 5 if that zero is sharp. The strongest peak of energy loss can lie far higher. Over 8 eV ε₁ often grazes zero, so the plasmon can be many eV wide, and another zero could have counted. Its energy hasn't been tested against measurement."], "values": {"unscreened_plasma_energy_of_free_electrons_eV": 4.32, "least_unscreened_plasma_energy_over_polarisations_eV": 2.9, "polarisation_of_plasmon_and_onset": "along a", "lowest_plasmon_eV": 18.24, "interband_onset_eV": null, "reflectance_percent": {"450 nm": 46, "550 nm": 46, "633 nm": 50, "650 nm": 51}, "permittivity_at_633_nm": {"ε1": 1.6, "ε2": 15}, "dip_in_reflectance": {"wavelength_nm": 480, "reflectance_percent": 44}, "interband_ε2": {"0.5 eV": 42, "0.75 eV": 35, "1 eV": 30, "1.25 eV": 21, "1.5 eV": 18, "2 eV": 15, "3 eV": 15, "5 eV": 7.6}, "colour_CIELAB": {"L*": 74, "a*": 3, "b*": 1, "C*": 3}, "sunlight_absorbed_by_an_opaque_piece_percent": 45, "daylight_through_a_10_nm_film_percent": 29, "width_of_hyperbolic_range_eV": 0.0, "absorption_of_a_small_sphere_in_water_um2_per_um3": {"400 to 700 nm": 16, "700 to 1350 nm": 6.4}, "mean_interband_ε2_from_800_to_2500_nm": 28}, "structure": {"cell": {"a": 3.827, "b": 17.853, "c": 3.883}, "sites": [["Sc", "4c", 0, 0.0887, 0.25], ["Pt", "4c", 0, 0.3324, 0.25], ["Si", "4c", 0, 0.4635, 0.25], ["Si", "4c", 0, 0.7494, 0.25]], "relaxed_in": "r²SCAN", "starting_structure": "a calculated one from the Alexandria database"}, "ground_state": {"method": "r²SCAN", "program": "dft", "energy_above_hull_meV_per_atom": 50, "magnetic_order": "none"}, "notes_on_the_results": {"notes": ["The free electrons' plasma energy is 4.32 eV (5.1 along a, 2.9 along b and 4.6 along c). The plasmon is given for light polarised along a, where the crystal conducts best. That polarisation's ε₁ first rises through zero at 2.16 eV, but with an ε₂ of 11 that is too damped to count as a plasmon. The lowest zero that is sharp, or has little loss, is the plasmon at 18.24 eV.", "For light polarised along a, the ε₂ of the transitions between bands is already over 1 at 0.3 eV, the lowest energy that is looked at, so no onset is given. A clear window, in which it stays under 1 just above the plasmon, is looked for only where the plasmon lies under 5 eV.", "At 633 nm, by axis, ε is −1.2 + 14i along a, 9.7 + 19i along b and −3.5 + 14i along c. Depending on the polarisation, it reflects 49% along a, 48% along b and 53% along c, a contrast of 6 points by the unrounded values.", "The absorption of a small sphere of it in water has no strong, clear peak between 0.5 and 5 eV, but rises to 55 μm² per μm³ by 5 eV. The sphere's plasmon needs ε₁ near −3.5 and a small ε₂.", "From 3.33 eV to 4.92 eV, ε₁ is negative for one polarisation and positive for another, and that is the widest of several such stretches. But to count as hyperbolic it has to be larger in size than ε₂ in both, and no such range is 0.05 eV wide. Within that stretch it comes nearest at 3.56 eV, where ε is 1.3 + 9.1i along a, −1.4 + 13i along b and −0.77 + 11i along c."]}, "run_times": {"this_property": ["r²SCAN single point with independent-particle optics (8 atoms, 480 k-points, 240-point k-mesh for the optics, 98 bands, k·p interpolation between the k-points): 66 s on 4 vCPUs (AMD EPYC)."]}}